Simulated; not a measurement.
{"formula": "Pd2AgGe4", "space_group": "R-3m", "property": "electric field gradients and quadrupole couplings", "method": {"name": "r²SCAN", "program": "our DFT code", "known_error": "In our tests on 74 crystals, 83 quadrupole couplings of various elements lay typically 10% from the measured ones, and within 25% four times in five, though small ones can be far off."}, "notes": ["The gradients are for atoms at rest. Vzz is the tensor's principal value of largest size. A coupling is the size of eQVzz/h, for the isotope's tabulated quadrupole moment Q (Stone, IAEA, INDC(NDS)-0833, 2021). A site's number counts its element's sites in the structure's order.", "The gradient at Pd is what is left of large parts that cancel. In our repeats of gradients over 0.3 × 10²¹ V/m² that passed our other checks, our DFT code's and VASP's sizes differed by over a quarter at 3 of 36 sites of Pd and 12 of 55 of Pt."], "caution": "Some of these results are doubtful; see the notes after them.", "structure": {"cell": {"a": 4.05, "c": 27.055}, "sites": [["Pd", "6c", 0, 0, 0.1014], ["Ag", "3a", 0, 0, 0], ["Ge", "6c", 0, 0, 0.197], ["Ge", "6c", 0, 0, 0.3899]], "relaxed_in": "r²SCAN", "starting_structure": "a guess, made by putting other elements into a known structure and scaling its cell"}, "values": {"sites": {"Pd": {"Vzz_1e21_V_per_m2": -0.34, "asymmetry": 0.0, "isotope": "105Pd", "quadrupole_coupling_size_MHz": 5.36, "highest_NQR_line_MHz": 1.61}, "Ag": {"Vzz_1e21_V_per_m2": -8.36, "asymmetry": 0.0}, "Ge1": {"Vzz_1e21_V_per_m2": 1.83, "asymmetry": 0.0, "Vzz_axis": "along c (towards a neighbouring Pd)", "isotope": "73Ge", "quadrupole_coupling_size_MHz": 8.67, "highest_NQR_line_MHz": 1.45}, "Ge2": {"Vzz_1e21_V_per_m2": 5.07, "asymmetry": 0.0, "Vzz_axis": "along c", "isotope": "73Ge", "quadrupole_coupling_size_MHz": 24.0, "highest_NQR_line_MHz": 4.0}}}, "ground_state": {"method": "r²SCAN", "program": "our DFT code", "energy_above_hull_meV_per_atom": 176, "magnetic_order": "none"}, "notes_on_the_results": {"notes": ["By Löwdin's projections, Ge1's p orbital along the axis of Vzz holds 0.85 electrons, and the two across it 0.86 each on average; Ge2's p orbital along the axis of Vzz holds 0.85 electrons, and the two across it 0.93 each on average. These counts move charge from anions to cations, so they compare only between sites with like neighbours, and to about 0.03 electron. In our tests an imbalance of under 0.2 electron followed the gradient poorly.", "At Pd and Ag, a coarser mesh of k-points may change the gradient by up to a quarter, or by 0.04 × 10²¹ V/m² where it is small."]}, "run_times": {"this_property": ["Our DFT code, r²SCAN single point with electric field gradients (7 atoms, 3,267 k-points): 12 s on 16 vCPUs (AMD EPYC).", "Our DFT code, r²SCAN single point with electric field gradients (7 atoms, 1,728 k-points): 23 s on 4 vCPUs (AMD EPYC).", "Our DFT code, r²SCAN single point (7 atoms, 784 k-points): 20 s on 4 vCPUs (AMD EPYC).", "Together these used 6.1 vCPU-minutes."]}}